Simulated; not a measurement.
{"formula": "HgSbAs", "space_group": "R3m", "property": "vacancy", "of": {"defect": "Hg vacancy", "charge": 0}, "method": {"name": "r²SCAN+rVV10 supercell, relaxed in a fixed cell", "program": "dft", "known_error": "In 25 pure metals the vacancy's energy was 0.3 eV from the measured one on average and up to 1.1 eV off; no alloy or metallic compound was checked, and of magnetic compounds only two oxides, whose O vacancies were 0.3 and 0.9 eV too high."}, "notes": ["It is in a supercell of 48 atoms that repeats every 11.1 Å.", "Its cell was run without spin, so no moment was looked for.", "The values leave out spin–orbit coupling."], "caution": "Some of these results are doubtful; see the notes after them.", "structure": {"cell": {"a": 3.864, "c": 19.985}, "sites": [["Hg", "3a", 0, 0, 0], ["Sb", "3a", 0, 0, 0.4699], ["As", "3a", 0, 0, 0.2113]], "relaxed_in": "r²SCAN+rVV10", "starting_structure": "a calculated one from the Alexandria database"}, "values": {"formation_energy_with_its_atom_put_in_its_element_eV": 0.08, "the_same_with_no_atom_moved_eV": 0.2, "element_as": "solid Hg (space group R-3m)", "change_of_net_moment_muB": null}, "ground_state": {"method": "r²SCAN+rVV10", "program": "dft", "energy_above_hull_meV_per_atom": 75, "magnetic_order": "none"}, "notes_on_the_results": {"notes": ["Relaxing moves the nearest atoms: 3 As by 0.01 Å outwards; 3 Sb by 0.31 Å inwards; 6 Hg by 0.57 Å outwards. The distances that shorten by 0.4 Å or more, to under 3.6 Å, are 9 Hg–Hg from 3.86 to 3.31 Å.", "The vacancy is set against the supercell relaxed without it, which lies 0.06 eV under the undistorted crystal. A learned potential (PET-OMat) gave DFT its first guess, and found no other low minimum by pushing the atoms around this vacancy. From the undistorted crystal, DFT reached the same energy.", "The crystal lies above a mixture that has elemental Hg, so Hg's chemical potential in it may be above the element's, which would raise the energy by as much.", "The remaining notes are on the crystal's structure and ground state.", "The crystal's strongest bonds, judged by their lengths, formed layers before its relaxation, and now form a three-dimensional network."]}, "run_times": {"this_property": ["The learned potential PET-OMat, relaxations of a supercell with a vacancy (47 atoms, 1 defect position): 32 s on 16 vCPUs (AMD EPYC).", "r²SCAN+rVV10 relaxation in a fixed cell, 2 runs (3×3×3 k-mesh): 2.5 min (47 atoms, 17 steps) and 3.4 min (48 atoms, 11 steps) on 16 vCPUs (Intel Xeon).", "r²SCAN+rVV10 relaxation in a fixed cell (47 atoms, 3×3×3 k-mesh, 9 steps): 7 s on one H100 GPU.", "r²SCAN+rVV10 single point, 3 runs: from 7 s (3 atoms, 432 k-points) to 58 s (47 atoms, 3×3×3 k-mesh) on 4 vCPUs, summing to 78 s.", "r²SCAN+rVV10 single point (47 atoms, 108 k-points): 5 s on one H100 GPU.", "r²SCAN+rVV10 single point (48 atoms, 108 k-points): 3.0 min on 16 vCPUs (Intel Xeon).", "Together these used 2.6 vCPU-hours and 12 s of an H100.", "Its runs, timed or not, include those on the perfect crystal, but not any shared ones behind its element's energy."]}}